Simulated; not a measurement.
{"formula": "Mg4MnPd15", "space_group": "P4/mmm", "property": "magnetic ground state among collinear orders", "method": {"name": "r²SCAN", "program": "dft", "known_error": "On metals of V to Ni other than oxides and halides in our tests, it told rightly whether a magnet has a net moment or is an antiferromagnet in 82 of 96, made strong magnets' net moments 14% too large on average, and gave moments to 13 of 22 that have no magnetic order. Its competing phases and elements may have used any of our builds. Put on one zero, their energies agreed within 0.13 meV per atom in nine of ten, but about one magnetic run in fifty ended in another state."}, "notes": ["The moments are spins alone, and a site's is that within a sphere whose radius is about 0.4 of its atom's shortest bond.", "A label such as Pd1 counts that element's sites, in the structure's order.", "Plain r²SCAN's moments in the antiferromagnetic metals that we tested were about right where the measured ones are large, but 1 to 2 μB too high where those are about 2 μB or less. Plain r²SCAN also gives moments, small or large, to many metals that have no magnetic order."], "caution": "Some of these results are doubtful; see the notes after them.", "structure": {"cell": {"a": 3.924, "c": 19.648}, "sites": [["Mg", "2g", 0, 0, 0.199], ["Mg", "2g", 0, 0, 0.3994], ["Mn", "1a", 0, 0, 0], ["Pd", "1c", 0.5, 0.5, 0], ["Pd", "2e", 0, 0.5, 0.5], ["Pd", "2h", 0.5, 0.5, 0.1987], ["Pd", "2h", 0.5, 0.5, 0.3997], ["Pd", "4i", 0, 0.5, 0.0981], ["Pd", "4i", 0, 0.5, 0.2992]], "relaxed_in": "r²SCAN", "starting_structure": "a calculated one from the Alexandria database"}, "values": {"magnetic_order": "antiferromagnetic", "kind_of_order_is_decided_in_this_method": false, "net_moment_μB_per_formula_unit": 0.0, "site_moments_μB": {"Mn": [4.17, -4.17], "Pd1": [0.12, -0.12, 0.0], "Pd3": [0.04, -0.04, 0.0], "Pd5": [0.11, -0.11, 0.08, -0.08, 0.0]}, "list_of_orders": [{"order": "parallel spins", "energy_meV_per_magnetic_atom": 0}, {"order": "spins opposed in none of the Mn–Mn pairs at 3.92 Å and all at 19.65 Å", "energy_meV_per_magnetic_atom": 3.6}, {"order": "the ground state's order (spins opposed in 1/4 of the Mn–Mn pairs at 3.92 Å and none at 19.65 Å)", "energy_meV_per_magnetic_atom": 6.0}, {"order": "spins opposed in half of the Mn–Mn pairs at 3.92 Å and all at 19.65 Å", "energy_meV_per_magnetic_atom": 26}, {"order": "spins opposed in all of the Mn–Mn pairs at 3.92 Å and all at 19.65 Å", "energy_meV_per_magnetic_atom": 44}]}, "ground_state": {"method": "r²SCAN", "program": "dft", "energy_above_hull_meV_per_atom": 7}, "notes_on_the_results": {"notes": ["By their coarse meshes of k-points, the list's energies can be several meV off.", "The magnetic order is undecided, since the lowest states are too close to rank with confidence. One of them has a net moment of 5.1 μB per formula unit, and the values are for another. Spins are opposed in 1/4 of the Mn–Mn pairs at 3.92 Å and in half at 5.55 Å. The spins form (100) layers 3.9 Å apart, two up and two down.", "This is the lowest state found from seven collinear starts. The list's distances and energies, per Mn, are from rougher runs with fewer k-points, on the structure relaxed from parallel spins. With the full k-points, and relaxed only where that promised a gain, this state lies 2.3 meV per Mn below parallel spins. Relaxing this order promised next to no gain, so its structure is the one to which the parallel start relaxed. The list leaves out further states, from +29 up."]}}